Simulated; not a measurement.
{"formula": "Ta4InGeC2", "space_group": "P-6m2", "property": "optical response and colour of a metal", "method": {"name": "r²SCAN", "program": "dft", "known_error": "In our tests on 21 metals, its reflectance near 633 nm missed the measured one by 4 percentage points in the median, but by 19 to 28 in copper, TiN and AuAl₂, and in an earlier test by 38 in VN."}, "notes": ["The spectrum is that of independent particles, without local fields or spin–orbit coupling. The free electrons' damping isn't calculated, but taken as 0.1 eV. The transitions between bands are smeared by 0.1 eV, and their lifetimes, which would smooth peaks and dips, are left out.", "A reflectance is a flat surface's at normal incidence, and the colour is that of its mirror reflection in daylight. They and ε are means over polarisations. The film is free-standing and has that mean ε, and the sunlight is AM1.5G. The sphere is far smaller than the wavelength, and a value for a range is a mean over photon energy. The dip is the lowest clear local minimum from 390 to 750 nm, and its place is only rough.", "The lowest plasmon is taken as the first energy at which ε₁ rises through zero with an ε₂ under 2, or under 5 if that zero is sharp. The strongest peak of energy loss can lie far higher. Over 8 eV ε₁ often grazes zero, so the plasmon can be many eV wide, and another zero could have counted. Its energy hasn't been tested against measurement."], "values": {"unscreened_plasma_energy_of_free_electrons_eV": 4.22, "least_unscreened_plasma_energy_over_polarisations_eV": 2.63, "polarisation_of_plasmon_and_onset": "across c", "lowest_plasmon_eV": 20.65, "interband_onset_eV": null, "reflectance_percent": {"450 nm": 46, "550 nm": 47, "633 nm": 48, "650 nm": 49}, "permittivity_at_633_nm": {"ε1": 3.1, "ε2": 17}, "dip_in_reflectance": {"wavelength_nm": 480, "reflectance_percent": 45}, "interband_ε2": {"0.5 eV": 50, "0.75 eV": 40, "1 eV": 40, "1.25 eV": 32, "1.5 eV": 25, "2 eV": 17, "3 eV": 16, "5 eV": 11}, "colour_CIELAB": {"L*": 74, "a*": 1, "b*": 2, "C*": 2}, "sunlight_absorbed_by_an_opaque_piece_percent": 44, "daylight_through_a_10_nm_film_percent": 27, "width_of_hyperbolic_range_eV": 0.0, "absorption_of_a_small_sphere_in_water_um2_per_um3": {"400 to 700 nm": 13, "700 to 1350 nm": 5.3}, "mean_interband_ε2_from_800_to_2500_nm": 37}, "structure": {"cell": {"a": 3.202, "c": 13.373}, "sites": [["Ta", "2g", 0, 0, 0.3539], ["Ta", "2h", "1/3", "2/3", 0.1779], ["In", "1a", 0, 0, 0], ["Ge", "1d", "1/3", "2/3", 0.5], ["C", "2i", "2/3", "1/3", 0.2649]], "relaxed_in": "r²SCAN", "starting_structure": "a calculated one from the Open Quantum Materials Database"}, "ground_state": {"method": "r²SCAN", "program": "dft", "energy_above_hull_meV_per_atom": 46, "magnetic_order": "none"}, "notes_on_the_results": {"notes": ["The free electrons' plasma energy is 4.22 eV (4.8 across c and 2.6 along c). The plasmon is given for light polarised across c, where the crystal conducts best. That polarisation's ε₁ first rises through zero at 0.84 eV, but with an ε₂ of 29 that is too damped to count as a plasmon. The lowest zero that is sharp, or has little loss, is the plasmon at 20.65 eV.", "For light polarised across c, the ε₂ of the transitions between bands is already over 1 at 0.3 eV, the lowest energy that is looked at, so no onset is given. A clear window, in which it stays under 1 just above the plasmon, is looked for only where the plasmon lies under 5 eV.", "The absorption of a small sphere of it in water has no strong, clear peak between 0.5 and 5 eV, but rises to 45 μm² per μm³ by 5 eV. The sphere's plasmon needs ε₁ near −3.5 and a small ε₂.", "From 5.03 eV to 6.89 eV, ε₁ is negative for one polarisation and positive for another, and that is the widest of several such stretches. But to count as hyperbolic it has to be larger in size than ε₂ in both, and no such range is 0.05 eV wide. Within that stretch it comes nearest at 6.48 eV, where ε is −1.9 + 7.1i across c and 1.7 + 11i along c."]}, "run_times": {"this_property": ["r²SCAN single point with independent-particle optics (8 atoms, 784 k-points, 102 bands, k·p interpolation between the k-points): 77 s on 4 vCPUs (AMD EPYC)."]}}